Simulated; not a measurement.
{"formula": "Na2TlCl3", "space_group": "Pmc2_1", "property": "band gap", "method": {"name": "HSE06, without phonons or spin–orbit coupling, but for the values that name the coupling", "program": "dft", "known_error": "In our tests on ten halides of Tl or Pb, HSE06 without spin–orbit coupling missed the measured gap by 0.3 eV on average, either way."}, "notes": ["The change that spin–orbit coupling makes to the gap is from HSE06 made self-consistent with it.", "In our tests on five halides of Tl or Pb, HSE06's gap with the coupling was 0.4 to 1.0 eV narrower than the measured one.", "Coordinates of k are in the reciprocal axes of the conventional cell."], "structure": {"cell": {"a": 3.857, "b": 11.008, "c": 7.055}, "sites": [["Na", "2a", 0, 0.2154, 0], ["Na", "2b", 0.5, 0.4917, 0.4909], ["Tl", "2a", 0, 0.1433, 0.5034], ["Cl", "2a", 0, 0.3983, 0.7438], ["Cl", "2b", 0.5, 0.0701, 0.8408], ["Cl", "2b", 0.5, 0.3042, 0.2331]], "relaxed_in": "r²SCAN+rVV10", "starting_structure": "a calculated one from the Alexandria database"}, "values": {"band_gap_eV": 4.09, "gap_type": "indirect", "valence_top_at": "Γ", "conduction_bottom_at": "zone-boundary point k = (0.5, 0.5, 0)", "least_direct_gap_eV": 4.55, "least_direct_gap_at": "zone-boundary point k = (0.5, 0, 0)", "band_gap_with_spin_orbit_eV": 3.81, "least_direct_gap_with_spin_orbit_eV": 4.24}, "ground_state": {"method": "r²SCAN+rVV10", "program": "dft", "energy_above_hull_meV_per_atom": 59, "band_gap_eV": 3.6, "band_gap_with_spin_orbit_eV": 3.29, "magnetic_order": "none"}, "run_times": {"this_property": ["HSE06 single point with band energies, 2 runs (12 atoms): 11 s (20 k-points, bands at 3 k-points) and 15 s (30 k-points, bands at 6 k-points) on 16 vCPUs (Intel Xeon).", "HSE06+SOC single point with band energies (12 atoms, 20 k-points, bands at 3 k-points): 1.7 min on 16 vCPUs (Intel Xeon).", "Together these used 34 vCPU-minutes."]}}